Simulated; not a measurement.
{"formula": "V12AuSi3", "space_group": "Pmmm", "property": "magnetic moments under pressure", "method": {"name": "r²SCAN, from cells of slightly less and more volume with the shape and atoms relaxed, at 0 K", "program": "dft", "known_error": "In our tests of r²SCAN on three strongly magnetic metals, the net moment's fall with pressure was within 12% of the measured one in two of them, but three times too small in YFe₂, and in 29 crystals whose d ln m/d ln V was 1 or more, another meta-GGA found no magnetic order in half, and typically differed by a factor of two in the rest."}, "notes": ["The values leave out spin–orbit coupling."], "caution": "The crystal's structure or ground state is in some doubt; see the notes after the results.", "values": {"log_moment_slope_with_log_volume": 12.8, "hydrostatic_bulk_modulus_GPa": 178}, "structure": {"cell": {"a": 4.746, "b": 4.718, "c": 9.448}, "sites": [["V", "2m", 0, 0.2442, 0], ["V", "2n", 0, 0.2539, 0.5], ["V", "2s", 0.5, 0, 0.1269], ["V", "2s", 0.5, 0, 0.3705], ["V", "4x", 0.2466, 0.5, 0.2586], ["Au", "1f", 0.5, 0.5, 0], ["Si", "1h", 0.5, 0.5, 0.5], ["Si", "2q", 0, 0, 0.2534]], "relaxed_in": "r²SCAN", "starting_structure": "a guess, made by putting other elements into another crystal's structure, and relaxing or resizing it with learned potentials"}, "ground_state": {"method": "r²SCAN", "program": "dft", "energy_above_hull_meV_per_atom": 16, "magnetic_order": "antiferromagnetic"}, "notes_on_the_results": {"notes": ["With 2% less and more volume (steps of 0.02 in ln V), and the shape and atoms relaxed, in the same magnetic order, the pressure changes by +3.74 and −3.38 GPa, which is a bulk modulus of 178 GPa. Each 1% of volume changes a by 0.37%, b by 0.28% and c by 0.35%.", "The integral of the spin density's size, which is 0.35 μB per atom, changes by −26.12% when squeezed and by +24.91% when stretched, so d ln m/d ln V is 12.76.", "The remaining notes are on the crystal's structure and ground state.", "DFT often gives a metal weak moments that the real one lacks, so this one's may not be real.", "In its magnetic order, a distortion strains the crystal by up to 0.2% and shifts atoms by up to 0.05 Å, which is averaged out in the structure that is given."]}, "run_times": {"this_property": ["r²SCAN relaxation in a fixed cell, 9 runs (16 atoms, 448 k-points, spin-polarised): from 5.2 min (4 steps) to 9.5 min (6 steps) on 16 vCPUs (Intel Xeon), summing to 64 min."]}}